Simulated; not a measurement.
{"formula": "SmPu2O6", "space_group": "P-3m1", "property": "relaxed structure and formation energy", "method": {"name": "r²SCAN", "program": "our DFT code", "known_error": "On compounds of Pa to Cm in our tests, with or without rVV10, it missed over 50 measured formation enthalpies by 0.07 to 0.08 eV per atom and 147 volumes by 2.2% on average."}, "notes": ["A learned potential took the relaxation's first steps, and DFT finished it. No distortion of lower symmetry was looked for, except any that an order of spins or orbitals brings, so the crystal may be unstable against one.", "The values with spin–orbit coupling rest on a further run, with no atom moved and the spins started along c. All the others leave it out. The coupling's change in the states at the Fermi level is from a coarse mesh of k-points, which in our tests left it up to 0.06 per eV per atom off.", "The hull is built from a list of measured and predicted phases of these elements, in the same method. Most of those were relaxed by a learned potential and then loosely by DFT, which in a few left the potential's cell as it was.", "The density takes Pu's mass number as 244.", "The states at the Fermi level are averaged over about 0.1 eV.", "A label such as O1 counts that element's sites, in the structure's order.", "Our list of phases has no other structure of this formula, so none was compared.", "Sm is calculated as trivalent, with its 4f electrons held in the core, so their moment and levels are left out. Its PAW file is pslibrary's, regenerated with an added f projector that was set by agreement with VASP.", "Holding 4f in the core leaves false steps in formation energy from one lanthanide to the next. In our tests against measurement, and relative to La₂O₃, the sesquioxides in plain r²SCAN are bound too weakly by 0.4 eV for each Pr, 0.25 for Nd and 0.1 for Sm, and too strongly by up to 0.1 for Tb to Er and 0.2 for Tm. Gd's and Lu's, with 4f in the valence, are 0.15 and 0.2 too weak on that scale. The steps are smaller in alloys. The energy above the hull mostly cancels these steps. A frozen 4f shell overstates the lanthanides' contraction.", "A partly filled 5f shell has several states in r²SCAN, and a calculation can end in one that is up to 0.1 eV per atom above the lowest, with another gap and another ranking of the magnetic orders.", "The moments on plutonium are the spins alone, without the orbital moment, which opposes the spin and is usually as large or larger. The real moments on plutonium, and their order, may be quite different, or they may vanish.", "Plutonium has no stable isotope, so this crystal is radioactive.", "The formation energy isn't corrected for spin–orbit coupling.", "Its values with spin–orbit coupling are our DFT code's without it, plus the changes that VASP finds in r²SCAN, since our DFT code can't add it with our PAW files that hold 4f electrons in the core.", "r²SCAN can give a metal moments that are too large, or that the real one lacks, and can choose the wrong order."], "caution": "Some of these results are doubtful; see the notes after them.", "values": {"formation_energy_eV_per_atom": -3.497, "energy_above_hull_meV_per_atom": 21, "band_gap_eV": 0.0, "states_at_fermi_level_per_eV_per_atom": 0.32, "unenhanced_sommerfeld_coefficient_mJ_per_K2_per_mol_of_atoms": 0.75, "density_g_per_cm3": 10.36, "volume_Å3_per_atom": 13.08, "magnetic_order_without_4f_moments": "ferromagnetic", "kind_of_order_is_decided_in_this_method": false, "net_moment_without_4f_moments_μB_per_formula_unit": 7.0, "band_gap_with_spin_orbit_eV": 0.0, "states_at_fermi_level_with_spin_orbit_per_eV_per_atom": 0.36, "dimensions_of_bonding": 3, "is_polar": false, "nearest_neighbours_Å": {"Pu–O": 2.15, "Sm–O": 2.4}, "neighbours": {"Sm": "8 O (6 at 2.40 and 2 at 2.46 Å) [SmO₈ cube]", "Pu": "8 O at 2.15 to 2.35 Å [PuO₈ cube]", "O1": "3 Pu at 2.30 Å and 1 Sm at 2.46 Å", "O2": "1 Pu at 2.15 Å and 3 Sm at 2.40 Å", "O3": "4 Pu (1 at 2.27 and 3 at 2.35 Å)"}, "shortest_distances_of_other_pairs_Å": {"Pu–Pu": 3.77, "Sm–Pu": 3.79, "Sm–Sm": 3.85}, "lowest_mixture_of_other_formulas": [{"formula": "SmPuO4", "space_group": "R-3m", "share_of_atoms": 0.667, "formation_energy_eV_per_atom": -3.487, "structure_is_from": "OQMD"}, {"formula": "PuO2", "space_group": "Fm-3m", "share_of_atoms": 0.333, "formation_energy_eV_per_atom": -3.581, "structure_is_from": "the Materials Project"}], "energy_above_that_mixture_meV_per_atom": 21}, "structure": {"cell": {"a": 3.849, "c": 9.178}, "sites": [["Sm", "1a", 0, 0, 0], ["Pu", "2d", "1/3", "2/3", 0.334], ["O", "2c", 0, 0, 0.2685], ["O", "2d", "1/3", "2/3", 0.0997], ["O", "2d", "1/3", "2/3", 0.5814]], "relaxed_in": "r²SCAN", "before_relaxation": {"source": "a calculated one from the Alexandria database", "space_group": "P-3m1", "cell": {"a": 3.852, "c": 9.219}, "sites": [["Sm", "1a", 0, 0, 0], ["Pu", "2d", "1/3", "2/3", 0.3358], ["O", "2c", 0, 0, 0.2696], ["O", "2d", "1/3", "2/3", 0.1009], ["O", "2d", "1/3", "2/3", 0.5813]]}}, "notes_on_the_results": {"notes": ["One compound that might be among its lowest competing phases, SmPu₉O₂₀ (structure by analogy, space group P-1, with 30 atoms in its primitive cell), went uncalculated, so the energy above the hull may be too low.", "Through its 8 O, Sm shares edges with 6 Sm and 6 Pu. Through its 8 O, Pu shares edges with 3 Sm and 9 Pu.", "The formation energy is relative to rhombohedral Sm, distorted δ-Pu (not its usual form, antiferromagnetic in r²SCAN, unlike the real metal) and O₂ molecules.", "The relaxed crystal is itself among the listed phases, one from Alexandria.", "The magnetic order is undecided, since the lowest states are too close to rank with confidence.", "A distortion to a lower symmetry strains the crystal by up to 0.6% and shifts atoms by up to 0.02 Å, which is averaged out in the structure that is given. Before that averaging, Pu has 8 O at 2.15 to 2.35 Å.", "r²SCAN puts the filled 5f levels of plutonium too high and the empty ones too low, which can close a gap, and then makes its magnetic order unreliable. Such salts are usually insulators, so the real crystal may well have a gap."]}, "run_times": {"relaxation_and_ground_state": ["The learned potential PET-OMat, first guess at the structure, which DFT may not use (9 atoms): 9 s on 4 vCPUs (Intel Xeon).", "Our DFT code, r²SCAN single point, 16 runs (spin-polarised): from 30 s (9 atoms, 72 k-points) to 2.3 min (9 atoms, 144 k-points, light settings) on 4 vCPUs (Intel Xeon), summing to 21 min.", "Our DFT code, r²SCAN single point, 13 runs (spin-polarised): from 16 s (18 atoms, 128 k-points, light settings) to 8.3 min (36 atoms, 288 k-points) on 16 vCPUs, summing to 21 min.", "Our DFT code, r²SCAN relaxation, 5 runs (spin-polarised): from 74 s (9 atoms, 768 k-points, 2 steps) to 4.9 min (36 atoms, 96 k-points, 7 steps) on 16 vCPUs, summing to 15 min.", "Our DFT code, r²SCAN single point with band energies, 3 runs (9 atoms, 768 k-points, spin-polarised): from 1.9 min (bands at 496 k-points) to 3.8 min (bands at 41 k-points) on 16 vCPUs (Intel Xeon), summing to 7.9 min."]}}